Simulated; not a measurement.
{"formula": "Sc4N2S3", "space_group": "C2/m", "property": "band gap", "method": {"name": "HSE06, without phonons or spin–orbit coupling, but for the values that name the coupling", "program": "dft", "known_error": "In our tests on 150 semiconductors to which it gave 1 to 4 eV, HSE06 missed the measured gap by 0.3 eV on average, and was up to about 1 eV too narrow in ionic ones."}, "notes": ["HSE06's band edges were sought on its k-mesh, at points where the ground state's bands lie at or near their edges, and where its own levels pointed to a narrower gap. So a place that symmetry doesn't fix is usually taken from those bands, and is only rough.", "Coordinates of k are in the reciprocal axes of the conventional cell."], "values": {"band_gap_eV": 2.42, "gap_type": "indirect, but nearly direct", "valence_top_at": "zone-boundary point k = (1, 0, −0.5)", "conduction_bottom_at": "near k = (0.8, 0, −0.8)", "least_direct_gap_eV": 2.45, "least_direct_gap_at": "zone-boundary point k = (1, 0, −0.5)", "band_gap_with_spin_orbit_eV": 2.41}, "structure": {"cell": {"a": 12.094, "b": 3.582, "c": 9.165, "beta": 127.75}, "sites": [["Sc", "4i", 0.2345, 0, 0.3511], ["Sc", "4i", 0.4386, 0, 0.1515], ["N", "4i", 0.3597, 0, 0.6346], ["S", "2a", 0, 0, 0], ["S", "4i", 0.1741, 0, 0.7803]], "relaxed_in": "r²SCAN", "starting_structure": "a calculated one from the Materials Project"}, "ground_state": {"method": "r²SCAN", "program": "dft", "energy_above_hull_meV_per_atom": 43, "band_gap_eV": 1.73, "magnetic_order": "none"}, "notes_on_the_results": {"notes": ["The gap with spin–orbit coupling is HSE06's, less the 0.01 eV that the coupling takes from the gap in r²SCAN on this structure."]}, "run_times": {"this_property": ["HSE06 single point with band energies (9 atoms, 81 k-points, bands at 5 k-points): 23 s on 16 vCPUs (AMD EPYC).", "r²SCAN+SOC single point with band energies (9 atoms, 81 k-points, with a search for the band edges over many further k-points): 10 s on 16 vCPUs (AMD EPYC).", "Together these used 8.8 vCPU-minutes.", "Of these, the runs added for a study of the band edges with spin–orbit coupling (methods run: r²SCAN+SOC) used 2.7 vCPU-minutes.", "A calculation may also rest on runs that weren't added for it."]}}